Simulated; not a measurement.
{"formula": "SrIrGa5", "space_group": "P4/mmm", "property": "Mössbauer parameters", "of": {"nucleus": "193Ir"}, "method": {"name": "r²SCAN", "program": "dft", "known_error": "These runs use's own PAW data, which differ from the ground state's."}, "notes": ["Spin–orbit coupling is left out, which can move the gradients at and beside Ir. In our tests it moved some heavy elements' by next to nothing, and Bi's in Bi₂Se₃ by over half."], "values": {"sites": {"Ir": {"isomer_shift_mm_per_s": 0.08, "quadrupole_splitting_mm_per_s": 0.36, "Vzz_1e21_V_per_m2": 2.32, "asymmetry": 0, "Vzz_axis": "along c"}}}, "structure": {"cell": {"a": 4.415, "c": 7.008}, "sites": [["Sr", "1a", 0, 0, 0], ["Ir", "1b", 0, 0, 0.5], ["Ga", "1c", 0.5, 0.5, 0], ["Ga", "4i", 0, 0.5, 0.3116]], "relaxed_in": "r²SCAN", "starting_structure": "a calculated one from the Alexandria database"}, "ground_state": {"method": "r²SCAN", "program": "dft", "energy_above_hull_meV_per_atom": 125, "magnetic_order": "none"}, "notes_on_the_results": {"notes": ["The parameters are for atoms at rest. Velocities are for the γ ray of 73 keV. The splitting has the sign of eQVzz, for the ground level's tabulated quadrupole moment Q of +751 mb (Stone, IAEA, INDC(NDS)-0833, 2021).", "At Ir, a coarser mesh of k-points changes the quadrupole splitting by 0.03 mm/s.", "By Löwdin's projections in the DFT code, Ir's d orbitals hold 8.09 electrons, and dxy + dx²−y² − (dxz + dyz)/2 − dz² is −0.09, with z along the axis of Vzz. These counts move charge from anions to cations, so they compare only between sites with like neighbours, and to about 0.03 electron. A positive imbalance makes Vzz more positive, but uneven p orbitals, which aren't counted, often outweigh it.", "The isomer shift is against Ir metal, from the density at the nucleus by a straight line that is fitted to the measured shifts of 7 sites. So few sites make the known error itself unsure, and five of them are complex ions, which we calculated in salts of our own choice."]}, "run_times": {"this_property": ["r²SCAN single point with electric field gradients (7 atoms, 2,704 k-points): 68 s on 4 vCPUs (Intel Xeon).", "r²SCAN single point with electric field gradients on a coarser k-mesh as a check (7 atoms, 1,400 k-points): 31 s on 4 vCPUs (Intel Xeon).", "r²SCAN single point (7 atoms, 640 k-points): 27 s on 4 vCPUs (Intel Xeon).", "Together these used 8.4 vCPU-minutes."]}}